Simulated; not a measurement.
{"formula": "NiPt3Zn", "space_group": "C2/m", "property": "orbital make-up of the electronic states", "method": {"name": "r²SCAN, with Löwdin's projections of the states", "program": "our DFT code", "known_error": "In our tests on 61 crystals, our DFT code and VASP agreed within 0.05 eV on a centre and 1 point on a share nine times in ten, but another choice of orbitals often changes a share by 10 to 60% of itself, and typically moves a centre by 0.1 eV, or by 0.3 for an early metal's d and 0.7 for a metal's p."}, "notes": ["Our DFT code projects the states on free atoms' orbitals, made orthogonal by Löwdin's method, and our own script averages over energy, so counts and shares are approximate.", "A shell's centre is the mean energy of the middle 80% of its filled states, over all its element's atoms, and its marks are the means around their 10% and 90% points. Its count includes its share of the bonds, so a formally empty shell has one too.", "In our tests against measurement (in arXiv:1505.05245 and arXiv:2007.11150), r²SCAN put the d states of Zn and Cd 1.6 to 3.2 eV too high.", "Energies are from the Fermi level, and states are counted down to −12 eV, or −17 for Zn 3d. A shell may have gaps between its marks, so its centre is a mean and needn't be a level. Weight in a distant band can pull a mark far out, and the centre too.", "Densities of states are of both spins, and are converged to about 5%, except beside narrow peaks and in dips. Those at the Fermi level are averaged over about 0.1 eV, so beside a steep edge they take in its tail.", "The rest of the states lies in shells that aren't named, such as most elements' outer s, or in no orbital, as between the atoms. Most metals' empty p shells aren't projected on, so their neighbours' counts and shares take in part of that weight.", "These states are calculated without spin–orbit coupling, which would split Pt 5d.", "The remaining notes are on the crystal's structure and ground state.", "r²SCAN can give a metal moments that are too large, or that the real one lacks, and can choose the wrong order."], "structure": {"cell": {"a": 8.659, "b": 3.791, "c": 8.589, "beta": 91.56}, "sites": [["Ni", "4i", 0.2475, 0, 0.2496], ["Pt", "4i", 0.1556, 0, 0.5581], ["Pt", "4i", 0.348, 0, 0.9479], ["Pt", "4i", 0.4563, 0, 0.6572], ["Zn", "4i", 0.0519, 0, 0.8486]], "relaxed_in": "r²SCAN", "starting_structure": "a calculated one from the Alexandria database"}, "values": {"filled_shells": {"Ni 3d": {"electrons_per_atom": 8.8, "centre_eV": -1.92, "lower_mark_eV": -4.1, "upper_mark_eV": -0.6}, "Pt 5d": {"electrons_per_atom": 9.1, "centre_eV": -3.42, "lower_mark_eV": -6.0, "upper_mark_eV": -0.9}, "Zn 3d": {"electrons_per_atom": 10.0, "centre_eV": -7.34, "lower_mark_eV": -7.7, "upper_mark_eV": -6.2}}, "states_at_the_fermi_level_per_eV_per_atom": 0.69, "mean_states_per_eV_per_atom_in_ranges_from_the_fermi_level": {"−1.5 to 0 eV": 1.24, "−0.3 to 0 eV": 0.72, "0 to 0.3 eV": 0.67, "0 to 1.5 eV": 0.47}, "shares_at_the_fermi_level_percent": {"Pt 5d": 55, "Ni 3d": 32, "the rest": 13}, "states_at_the_fermi_level_per_eV_per_atom_of_its_element": {"Ni 3d": 1.1, "Pt 5d": 0.64, "Zn 3d": 0.012}}, "ground_state": {"method": "r²SCAN", "program": "our DFT code", "energy_above_hull_meV_per_atom": 74, "magnetic_order": "ferromagnetic"}, "notes_on_the_results": {"notes": ["Within 1.5 eV of the Fermi level the density of states, per eV and atom and averaged over about 0.1 eV, is highest (1.64) at −0.95 eV. Within 1.5 eV of the Fermi level it is lowest (0.29) at the upper end of that range.", "The remaining notes are on the crystal's structure and ground state.", "Another structure of this formula, one from Alexandria in space group Cmcm, lies 71 meV per atom below the crystal."]}, "run_times": {"this_property": ["Our DFT code, r²SCAN single point with density of states (10 atoms, 400 k-points, 2,888-point k-mesh for the density of states, spin-polarised): 2.0 min on 16 vCPUs (AMD EPYC)."]}}